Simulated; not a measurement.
{"title": "NH₂(g) + H* → NH₃(g), at a surface C atom on H-covered diamond(110)", "sort": "abstraction by a radical", "process": "epitaxy on diamond from the vapour, or its doping, pretreatment or contamination", "equation": "NH₂(g) + H* → NH₃(g)", "surface": "H-covered diamond(110): unreconstructed. Each dangling bond bears H. The site is a surface C atom. In the equation, * marks a group on the surface.", "molecules": ["the amino radical"], "series": [{"series": "abstraction by a radical, as the reaction changes (crystal: diamond; face: (110); cover of the other sites: H; at a surface C atom)", "what_changes": "the reaction", "here": "NH₂(g) + H* → NH₃(g)"}, {"series": "abstraction by a radical, as the face changes (reaction: NH₂(g) + H* → NH₃(g); crystal: diamond; cover of the other sites: H; at a surface C atom)", "what_changes": "the face", "here": "(110)"}], "method": {"slab": "The slab has 4 atomic layers, and was built at the bulk's r²SCAN+rVV10 lattice constants. Its lowest layer is held, as is the underside's ending of H. The top's reconstruction and cover were chosen, and weren't tested against others. For this record DFT relaxed all but the 48 held atoms of the slab's 144 (C₉₆H₄₈), in a periodic cell of 10.06 by 10.67 Å at 90° (1.07 nm²) that is 20 Å high.", "dft": "Plane-wave PAW DFT in our DFT code, with a cutoff of 510 eV (around which the plane waves fade out), a 2×2 mesh of k-points shifted from Γ by 0.5 and 0.5 of a step, Gaussian smearing of 0.02 eV and a dipole correction. Each gas is one molecule in a box, at the same cutoff. Structures were converged on r²SCAN+rVV10's own forces, to 0.03 eV/Å unless a doubt says otherwise, by our optimiser, in which a learned potential only chooses the next point. Each energy is then a single point with a search for lower electronic states, magnetic ones included. The values in HSE06-D3(BJ), rev-vdW-DF2 and RPBE are such single points on r²SCAN+rVV10's structures, and not those methods' own minima or saddles. RPBE has no dispersion term, so can put a state that dispersion binds, as it does a large adsorbed molecule, far too high.", "search": "Paths were searched with the potential PET-MAD (PET-MAD-S 1.6, learned from r²SCAN without spin), with D3(BJ) added. From 1 choice of reacting atoms it relaxed 106 poses with the bonds half made, tried to climb from 12 of them to saddles, and drove the bonds from 10 other starts, and found 20 paths, repeats included. 2 of the lowest paths were then tried in DFT. The record gives one that runs downhill from the gas if there is one, and otherwise the lowest, preferring those without side reactions. Each saddle has a negative curvature in DFT, and was followed down on both sides. A lower path, or another reaction altogether, may exist. Any barrier between the gas and the path's start wasn't searched for in DFT.", "clusters": "A value “on a cluster” is the slab's in HSE06-D3(BJ), plus the named method's less HSE06-D3(BJ)'s on C4H12N, which is cut from each structure around the reacting atoms, with H on its 7 cut bonds. A gas is its own cluster. Those runs are our DFT code's, all-electron and scalar-relativistic, with the functionals in x2c-TZVPPall with added diffuse functions, and with no counterpoise correction. CCSD(T) is on restricted Hartree–Fock orbitals, with a frozen core and frozen natural orbitals, in x2c-TZVPPall, and MP2 adds the step to x2c-QZVPPall with diffuse functions, without extrapolating. Whatever the cluster leaves out, such as most of a molecule's binding by dispersion, stays the hybrid's. As a test of the cut, the change from r²SCAN+rVV10 to HSE06-D3(BJ) in the barrier differs by 0.02 eV between cluster and slab, or 22% of that value.", "zero_point_terms": "They are harmonic, from the vibrations of 10 atoms at and around the reacting bonds, with all the others held. Each is for r²SCAN+rVV10's own states, and needn't suit a method whose value is between others.", "warnings": "The optimiser's points go through the program's interface for dynamics, which can warn of a trajectory's energy whenever the search jumps to an unrelated structure. A real change of electronic state at a given structure shows against its single point, and is then listed as a doubt."}, "known_errors": ["This sort of step missed our check against measurements. Against 3 measured activation energies for an H atom to take hydrogen from silicon or diamond, with zero-point terms added and the lowest of our mechanisms for each, r²SCAN+rVV10 was off by 0.15 eV on average (131% of their mean size), and too low in each. Most of that error is diamond's, as silicon has almost no barrier.", "In 94 random steps of this kind, a second search with two to four times the tries found a path more than 0.1 eV lower, or one with no barrier, in 6, where barriers averaged 1.0 eV. Six slower ones hadn't ended, and neither search can find a mechanism that wasn't among its routes.", "On our structures, mostly of non-metals, VASP's single points repeated 133 of r²SCAN+rVV10's barriers to 0.008 eV on average (1% of their mean size), and 159 reaction energies to 0.012 eV (1%). A finer k-mesh moved such values by under 0.01 eV on average (under 1%), and by 0.17 eV at most.", "Energies are electronic ones, extrapolated to no smearing, with no zero-point, thermal or entropy terms and no spin–orbit coupling. They hold for this slab and coverage, and the slab's size wasn't varied for this case."], "reacting_bonds": {"site_and_mechanism": "the radical bonds to the H atom", "bonds_to_form": ["N145–H143"], "bonds_to_break": ["C11–H143"]}, "outcome": "One saddle was found on the path. The path's largest rise is from the path's end to the products apart.", "values": [{"quantity": "barrier", "definition": "The energy of the saddle less that of intermediate 1.", "eV": {"r²SCAN+rVV10": 0.1, "CCSD(T) on a cluster": 0.35, "HSE06-D3(BJ)": 0.18, "rev-vdW-DF2": 0.01, "RPBE": 0.14, "ωB97M-V on a cluster": 0.33}, "agreement": "The slab's 3 methods with dispersion span 0.17 eV.", "zero_point_term_to_add_eV": {"r²SCAN+rVV10": -0.08}}, {"quantity": "saddle's energy from the gas", "definition": "The energy of the saddle less that of the reactants apart. It's negative where the saddle lies below the gas's level.", "eV": {"r²SCAN+rVV10": -0.1, "CCSD(T) on a cluster": 0.22, "HSE06-D3(BJ)": 0.03, "rev-vdW-DF2": -0.25, "RPBE": 0.16, "ωB97M-V on a cluster": 0.19}, "agreement": "The slab's 3 methods with dispersion lie on both sides of zero, and span 0.28 eV. RPBE, without dispersion, has the opposite sign to r²SCAN+rVV10. CCSD(T) on a cluster has the opposite sign to r²SCAN+rVV10. ωB97M-V on a cluster has the opposite sign to r²SCAN+rVV10.", "zero_point_term_to_add_eV": {"r²SCAN+rVV10": -0.03}}, {"quantity": "reverse barrier", "definition": "The energy of the saddle less that of the path's end.", "eV": {"r²SCAN+rVV10": 0.76, "CCSD(T) on a cluster": 0.91, "HSE06-D3(BJ)": 0.84, "rev-vdW-DF2": 0.67, "RPBE": 0.89, "ωB97M-V on a cluster": 0.92}, "agreement": "The slab's 3 methods with dispersion span 0.17 eV, or 22% of r²SCAN+rVV10's value.", "zero_point_term_to_add_eV": {"r²SCAN+rVV10": -0.13}}, {"quantity": "largest rise", "definition": "Each method's own largest rise from one state to a later one, between the reactants and the products, among the states that it calculated. In r²SCAN+rVV10 it's from the path's end to the products apart.", "eV": {"r²SCAN+rVV10": 0.24, "CCSD(T) on a cluster": 0.35, "HSE06-D3(BJ)": 0.23, "rev-vdW-DF2": 0.23, "RPBE": 0.16, "ωB97M-V on a cluster": 0.33}, "agreement": "The slab's 3 methods with dispersion span 0.01 eV, or 4% of r²SCAN+rVV10's value.", "zero_point_term_to_add_eV": {"r²SCAN+rVV10": -0.04}}, {"quantity": "adsorption energy", "definition": "The energy of intermediate 1 less that of the reactants apart. It's negative where the gas binds, before it reacts. Only places near the reacting sites were searched.", "eV": {"r²SCAN+rVV10": -0.2, "CCSD(T) on a cluster": -0.13, "HSE06-D3(BJ)": -0.15, "rev-vdW-DF2": -0.26, "RPBE": 0.02, "ωB97M-V on a cluster": -0.14}, "agreement": "The slab's 3 methods with dispersion agree on the sign, and span 0.11 eV, or 55% of r²SCAN+rVV10's value.", "zero_point_term_to_add_eV": {"r²SCAN+rVV10": 0.04}}, {"quantity": "reaction energy", "definition": "The energy of the products apart less that of the reactants apart. It's negative where the step releases energy. The surface after was relaxed from this path's end, and may not be in its lowest form.", "eV": {"r²SCAN+rVV10": -0.63, "CCSD(T) on a cluster": -0.48, "HSE06-D3(BJ)": -0.59, "rev-vdW-DF2": -0.69, "RPBE": -0.75, "ωB97M-V on a cluster": -0.52}, "agreement": "The slab's 3 methods with dispersion agree on the sign, and span 0.10 eV, or 16% of r²SCAN+rVV10's value. RPBE, without dispersion, has the same sign as r²SCAN+rVV10.", "zero_point_term_to_add_eV": {"r²SCAN+rVV10": 0.06}}, {"quantity": "reaction energy before anything leaves", "definition": "The energy of the path's end less that of the reactants apart.", "eV": {"r²SCAN+rVV10": -0.87, "CCSD(T) on a cluster": -0.69, "HSE06-D3(BJ)": -0.81, "rev-vdW-DF2": -0.92, "RPBE": -0.72, "ωB97M-V on a cluster": -0.73}, "agreement": "The slab's 3 methods with dispersion agree on the sign, and span 0.11 eV, or 13% of r²SCAN+rVV10's value. RPBE, without dispersion, has the same sign as r²SCAN+rVV10.", "zero_point_term_to_add_eV": {"r²SCAN+rVV10": 0.1}}, {"quantity": "desorption energy of what leaves", "definition": "The energy of the products apart less that of the path's end. It includes the surface's relaxation afterwards, and no barrier to it was searched for.", "eV": {"r²SCAN+rVV10": 0.24, "CCSD(T) on a cluster": 0.21, "HSE06-D3(BJ)": 0.23, "rev-vdW-DF2": 0.23, "RPBE": -0.03, "ωB97M-V on a cluster": 0.22}, "agreement": "The slab's 3 methods with dispersion agree on the sign, and span 0.01 eV, or 4% of r²SCAN+rVV10's value.", "zero_point_term_to_add_eV": {"r²SCAN+rVV10": -0.04}}], "rate_constants": {"about": "log₁₀ of rates in s⁻¹ over one saddle at one site, by harmonic transition-state theory. Each takes its method's energies, and r²SCAN+rVV10's quantum vibrations of the atoms that the zero-point terms cover, with those under 50 cm⁻¹ raised to that. The spread is that of the methods with dispersion. It isn't the whole error, since tunnelling, other paths, anharmonic motion and the other atoms' entropy are left out. None is given where a barrier is too low for the theory, or from a molecule that the method binds by under 3kT. They haven't been checked against measurements, and aren't rates of growth or etching.", "tables": [{"of": "From the gas over the saddle. It's for a free site and an ideal gas at 1 Torr, and holds while adsorbed molecules mostly desorb again. None is given where they would mostly fill the site.", "rates": [{"celsius": 700, "log10_per_second": {"r²SCAN+rVV10": 4.1, "CCSD(T) on a cluster": 2.4, "HSE06-D3(BJ)": 3.4, "rev-vdW-DF2": 4.8, "RPBE": 2.7, "ωB97M-V on a cluster": 2.6}, "spread_in_decades": 2.4}, {"celsius": 900, "log10_per_second": {"r²SCAN+rVV10": 4.1, "CCSD(T) on a cluster": 2.7, "HSE06-D3(BJ)": 3.5, "rev-vdW-DF2": 4.7, "RPBE": 3.0, "ωB97M-V on a cluster": 2.9}, "spread_in_decades": 2.0}, {"celsius": 1100, "log10_per_second": {"r²SCAN+rVV10": 4.1, "CCSD(T) on a cluster": 2.9, "HSE06-D3(BJ)": 3.7, "rev-vdW-DF2": 4.7, "RPBE": 3.2, "ωB97M-V on a cluster": 3.1}, "spread_in_decades": 1.8}]}]}, "notes": ["Where two minima follow each other on the path, the saddle between them wasn't located. They can differ in conformation or in bonding.", "In the potential, 5 of the 20 paths that were found reached the product with no saddle."], "states": {"about": "All of these are r²SCAN+rVV10's, unless a key names another method. An atom's number is its place in the cell, and a bonded neighbour is any atom within about 1.3 times the sum of the covalent radii, which at a saddle can be a mere contact. Energies count from the surface before the step, with any arriving gas far away. An imaginary wavenumber is from DFT's curvature along a direction that the optimiser's model gave, so its size is a lower limit. Stiff vibrations are the harmonic ones above 1300 cm⁻¹, of the atoms around the reacting bonds alone. Atoms' moments are Hirshfeld's. A slab's gap and edges are those of the whole thin slab at its k-points, surface states and underside included, so they aren't the material's own. Those points omit Γ, so they can overstate even the slab's gap, and serve only to compare states. Where a molecule has no bound empty level, its LUMO is a state of its box. The dipole is the whole cell's, and is positive where its positive end is on top.", "in_order": [{"state": "the surface before the step", "is": "a minimum", "lengths_Å": {"C11–H143": 1.09}, "stiff_vibrations_per_cm": [1312, 1318, 1360, 1395, 3020, 3027, 3036], "bonded_neighbours_Å": {"C11": "H143 1.09, C6 1.52, C7 1.52, C35 1.53", "H143": "C11 1.09"}, "bader_charges_e": {"C11": 0.04, "H143": -0.04}, "gap_eV": {"r²SCAN+rVV10": 3.34, "HSE06-D3(BJ)": 3.82}, "band_edges_from_the_vacuum_eV": {"r²SCAN+rVV10": {"highest_filled": -4.0, "lowest_empty": -0.66}, "HSE06-D3(BJ)": {"highest_filled": -4.49, "lowest_empty": -0.67}}, "dipole_e_Å": -0.02}, {"state": "the arriving gas", "is": "a molecule of NH₂", "stiff_vibrations_per_cm": [1534, 3362, 3455], "bonded_neighbours_Å": {"N145": "H147 1.03, H146 1.03"}, "bader_charges_e": {"N145": -0.67}, "moments_muB": {"molecule": 1.0, "N145": 0.9}, "homo_lumo_gap_eV": {"r²SCAN+rVV10": 3.94, "HSE06-D3(BJ)": 5.17}}, {"state": "the path's start", "is": "a minimum", "energy_eV": -0.19, "lengths_Å": {"N145–H143": 2.94, "C11–H143": 1.09}}, {"state": "intermediate 1", "is": "a minimum", "energy_eV": -0.2, "lengths_Å": {"N145–H143": 2.07, "C11–H143": 1.1}, "bonded_neighbours_Å": {"C11": "H143 1.10, C6 1.52, C7 1.52, C35 1.53", "H143": "C11 1.10", "N145": "H146 1.03, H147 1.03"}, "bader_charges_e": {"C11": 0.02, "H143": 0.0, "N145": -0.72}, "moments_muB": {"cell": 1.0, "N145": 0.81}, "gap_eV": {"r²SCAN+rVV10": 0.57, "HSE06-D3(BJ)": 1.4}, "dipole_e_Å": -0.09}, {"state": "the saddle", "is": "a saddle", "energy_eV": -0.1, "lengths_Å": {"N145–H143": 1.43, "C11–H143": 1.24}, "angles_deg": {"C11–H143–N145": 162}, "imaginary_wavenumber_per_cm": 1031, "bonded_neighbours_Å": {"C11": "H143 1.24, C7 1.51, C6 1.51, C35 1.52", "H143": "C11 1.24", "N145": "H147 1.02, H146 1.02"}, "bader_charges_e": {"C11": -0.09, "H143": 0.2, "N145": -0.88}, "moments_muB": {"cell": 1.0, "N145": 0.5, "C11": 0.23}, "gap_eV": {"r²SCAN+rVV10": 1.23, "HSE06-D3(BJ)": 2.03}, "dipole_e_Å": -0.2}, {"state": "the path's end", "is": "a minimum", "energy_eV": -0.87, "lengths_Å": {"N145–H143": 1.02, "C11–H143": 2.26}, "bonded_neighbours_Å": {"C11": "C7 1.49, C6 1.49, C35 1.49", "H143": "N145 1.02", "N145": "H147 1.01, H146 1.01, H143 1.02"}, "bader_charges_e": {"C11": -0.1, "H143": 0.37, "N145": -1.08}, "moments_muB": {"cell": 1.0, "C11": 0.54}, "gap_eV": {"r²SCAN+rVV10": 2.19, "HSE06-D3(BJ)": 2.91}, "dipole_e_Å": -0.14}, {"state": "the surface after the step", "is": "a minimum", "stiff_vibrations_per_cm": [1349, 1356, 3030, 3032], "bonded_neighbours_Å": {"C11": "C6 1.49, C7 1.49, C35 1.49"}, "bader_charges_e": {"C11": -0.08}, "moments_muB": {"cell": 1.0, "C11": 0.58}, "gap_eV": {"r²SCAN+rVV10": 2.33, "HSE06-D3(BJ)": 3.05}, "band_edges_from_the_vacuum_eV": {"r²SCAN+rVV10": {"highest_filled": -3.56, "lowest_empty": -1.23}, "HSE06-D3(BJ)": {"highest_filled": -4.0, "lowest_empty": -0.95}}, "dipole_e_Å": -0.08}, {"state": "the leaving gas", "is": "a molecule of NH₃", "lengths_Å": {"N145–H143": 1.01}, "stiff_vibrations_per_cm": [1669, 1670, 3476, 3593, 3594], "bonded_neighbours_Å": {"H143": "N145 1.01", "N145": "H146 1.01, H147 1.01, H143 1.01"}, "bader_charges_e": {"H143": 0.35, "N145": -1.05}, "homo_lumo_gap_eV": {"r²SCAN+rVV10": 6.23, "HSE06-D3(BJ)": 6.76}}]}, "structures": {"about": "Positions in Å of the reacting groups and the atoms that hold them, with the vacuum along +z. The slab is periodic in its plane, so two bonded atoms may be printed a cell apart. The minima and saddles are r²SCAN+rVV10's.", "the path's start": "C6 3.77 2.69 10.62; C7 6.29 2.69 10.62; C11 5.03 3.54 10.62; C35 5.03 4.45 9.39; H143 5.04 4.13 11.54; N145 7.11 4.16 13.62; H146 7.52 3.22 13.65; H147 7.92 4.77 13.79", "the saddle": "C6 3.77 2.69 10.62; C7 6.29 2.69 10.62; C11 5.03 3.52 10.59; C35 5.03 4.46 9.40; H143 5.01 4.09 11.70; N145 4.97 4.31 13.11; H146 4.51 3.43 13.38; H147 5.95 4.12 13.32", "the path's end": "C6 3.78 2.71 10.63; C7 6.28 2.71 10.63; C11 5.03 3.51 10.53; C35 5.03 4.46 9.38; H143 4.87 4.05 12.72; N145 4.60 4.18 13.69; H146 4.39 3.25 14.06; H147 5.42 4.50 14.18"}, "run_times": ["relaxations with the learned potential PET-MAD and D3(BJ) (144 atoms): 35 s on 8 vCPUs (AMD EPYC).", "search for the step's paths with the learned potential PET-MAD and D3(BJ) (147 atoms): 1,891 s on 16 vCPUs (AMD EPYC).", "r²SCAN+rVV10 relaxation in our DFT code, with the learned potential PET-MAD choosing the steps, 4 runs (143 to 147 atoms): 32 to 600 s each on 16 vCPUs (AMD EPYC, Intel Xeon).", "r²SCAN+rVV10 single point in our DFT code, with a search for lower electronic states, 8 runs (143 to 147 atoms): 73 to 246 s each on 16 vCPUs (AMD EPYC, Intel Xeon, Intel Xeon 6975P-C).", "r²SCAN+rVV10 relaxation of a molecule in our DFT code, with the learned potential PET-MAD choosing the steps, 2 runs (3 to 4 atoms): 17 to 79 s each on 8 vCPUs (AMD EPYC, Intel Xeon).", "r²SCAN+rVV10 single point of a molecule in our DFT code, with a search for lower electronic states, 2 runs (3 to 4 atoms): 18 to 37 s each on 8 vCPUs (AMD EPYC, Intel Xeon).", "r²SCAN+rVV10 search for saddles and their ends in our DFT code, with the learned potential PET-MAD choosing the steps (147 atoms): 1,587 s on 16 vCPUs (AMD EPYC).", "rev-vdW-DF2 single point of a molecule in our DFT code, with a search for lower electronic states, 2 runs (3 to 4 atoms): 10 to 15 s each on 8 vCPUs (AMD EPYC).", "RPBE single point of a molecule in our DFT code, with a search for lower electronic states, 2 runs (3 to 4 atoms): 8 to 31 s each on 8 vCPUs (AMD EPYC, Intel Xeon).", "HSE06-D3(BJ) single point of a molecule in our DFT code, with a search for lower electronic states, 2 runs (3 to 4 atoms): 13 to 20 s each on 8 vCPUs (AMD EPYC, Intel Xeon).", "rev-vdW-DF2 single point in our DFT code, with a search for lower electronic states (144 atoms): 31 s on 16 vCPUs (AMD EPYC).", "RPBE single point in our DFT code, with a search for lower electronic states (144 atoms): 29 s on 16 vCPUs (AMD EPYC).", "HSE06-D3(BJ) single point in our DFT code, with a search for lower electronic states (144 atoms): 13 s on one H200.", "rev-vdW-DF2 single points on 4 structures in our DFT code, with a search for lower electronic states (147 atoms): 341 s on 16 vCPUs (Intel Xeon 6975P-C).", "RPBE single points on 4 structures in our DFT code, with a search for lower electronic states (147 atoms): 215 s on 16 vCPUs (AMD EPYC).", "HSE06-D3(BJ) single points on 4 structures in our DFT code, with a search for lower electronic states (147 atoms): 90 s on one H100.", "r²SCAN+rVV10 force constants by finite differences in our DFT code, 5 runs (143 to 147 atoms): 375 to 1,245 s each on 16 vCPUs (AMD EPYC, AMD EPYC 9755, Intel Xeon, Intel Xeon 6975P-C).", "r²SCAN+rVV10 force constants by finite differences in our DFT code, 2 runs (3 to 4 atoms): 39 to 87 s each on 8 vCPUs (AMD EPYC).", "single points of a molecule or a capped cluster in HSE06-D3(BJ), ωB97M-V, r²SCAN+rVV10, in a triple-zeta basis, in our DFT code, 7 runs (3 to 17 atoms): 4 to 35 s each on 8 vCPUs (AMD EPYC, AMD EPYC 9755, Intel Xeon).", "CCSD(T) of a molecule or a capped cluster in a triple-zeta basis, with MP2 in a quadruple-zeta one, in our DFT code, 7 runs (3 to 17 atoms): 6 to 196 s each on 8 vCPUs (AMD EPYC, AMD EPYC 9755, Intel Xeon)."]}